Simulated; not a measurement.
{"formula": "C8H11Cl3CuN4O3", "space_group": "P-1", "property": "relaxed structure and formation energy", "method": {"name": "r²SCAN+rVV10", "program": "dft", "known_error": "On molecular and organic crystals with hydrogen in our tests, none with a Hubbard U, it put 14 formation energies 0.1 eV per atom below their measured enthalpies, and made volumes 5% too small, on average. Its competing phases and elements may have used any of our builds. Put on one zero, their energies agreed within 0.13 meV per atom in nine of ten, but about one magnetic run in fifty ended in another state."}, "notes": ["The hull is built from a list of measured and predicted phases of these elements, in the same method. Most of those were relaxed by a learned potential and then loosely by DFT, which in a few left the potential's cell as it was.", "In our tests the cohesive energies of 22 transition metals missed by 0.4 eV per atom on average, and a compound carries its elements' errors in proportion.", "The formation energy leaves out zero-point energy, which matters with so much hydrogen, and in our tests those of compounds rich in N–H bonds lay 0.06 to 0.19 eV per atom below their measured enthalpies.", "The cohesive energy is relative to free atoms, and not to free molecules.", "An organic compound can lie far above the hull and still keep, since its bonds change only over high barriers.", "The groups are judged by their atoms' distances, and leave out bonds to metals.", "A label such as C1 counts that element's sites, in the structure's order.", "The formation energy is relative to fcc Cu, graphite, O₂ molecules, N₂ molecules, H₂ molecules and Cl₂ molecules.", "Our list of phases has no other structure of this formula, so none was compared.", "r²SCAN binds monovalent Cu in halides too weakly against divalent Cu and the metal, by 0.3 to 0.5 eV for each Cu atom in our tests against measurement. So it makes the real CuCl, CuBr and CuI unstable, and halides with less Cu too stable.", "Without a U, the gap in r²SCAN+rVV10 of a compound with moments on an open d shell can be several times too narrow.", "r²SCAN+rVV10 can choose the wrong magnetic order, or give one to a crystal that really has none."], "caution": "Some of these results are doubtful; see the notes after them.", "structure": {"cell": {"a": 7.411, "b": 8.616, "c": 10.563, "alpha": 95.98, "beta": 100.21, "gamma": 101.67}, "sites": [["Cu", "2i", 0.0743, 0.4496, 0.3495], ["C", "2i", 0.1028, 0.1289, 0.3646], ["C", "2i", 0.3063, 0.032, 0.5262], ["C", "2i", 0.3124, 0.1415, 0.9306], ["C", "2i", 0.3299, 0.3083, 0.5263], ["C", "2i", 0.3981, 0.1852, 0.5798], ["C", "2i", 0.4114, 0.6808, 0.9489], ["C", "2i", 0.4303, 0.1066, 0.15], ["C", "2i", 0.4554, 0.274, 0.937], ["O", "2i", 0.0202, 0.8991, 0.7345], ["O", "2i", 0.0707, 0.7717, 0.0112], ["O", "2i", 0.4181, 0.0364, 0.2431], ["N", "2i", 0.163, 0.0067, 0.4236], ["N", "2i", 0.1871, 0.2821, 0.4259], ["N", "2i", 0.304, 0.0615, 0.0321], ["N", "2i", 0.4252, 0.7628, 0.8494], ["H", "2i", 0.0293, 0.2862, 0.061], ["H", "2i", 0.0487, 0.7208, 0.0869], ["H", "2i", 0.0998, 0.892, 0.3796], ["H", "2i", 0.1995, 0.9571, 0.025], ["H", "2i", 0.2028, 0.0928, 0.8449], ["H", "2i", 0.293, 0.5791, 0.9334], ["H", "2i", 0.3411, 0.9267, 0.5624], ["H", "2i", 0.333, 0.724, 0.761], ["H", "2i", 0.3903, 0.4324, 0.5679], ["H", "2i", 0.465, 0.3391, 0.8558], ["H", "2i", 0.5162, 0.2094, 0.6608], ["Cl", "2i", 0.0639, 0.3643, 0.7427], ["Cl", "2i", 0.1976, 0.6463, 0.5641], ["Cl", "2i", 0.2677, 0.4534, 0.2035]], "relaxed_in": "r²SCAN+rVV10", "before_relaxation": {"source": "a measured one from the Crystallography Open Database", "space_group": "P-1", "cell": {"a": 7.592, "b": 8.64, "c": 10.635, "alpha": 96.03, "beta": 100.51, "gamma": 102.03}, "sites": [["Cu", "2i", 0.0724, 0.4504, 0.3484], ["C", "2i", 0.0983, 0.1281, 0.3617], ["C", "2i", 0.3004, 0.0305, 0.5208], ["C", "2i", 0.315, 0.1404, 0.9326], ["C", "2i", 0.3215, 0.3067, 0.524], ["C", "2i", 0.39, 0.1828, 0.5755], ["C", "2i", 0.4167, 0.6803, 0.9457], ["C", "2i", 0.4283, 0.1064, 0.1515], ["C", "2i", 0.4549, 0.2726, 0.9397], ["O", "2i", 0.0221, 0.8982, 0.7363], ["O", "2i", 0.0689, 0.7721, 0.0099], ["O", "2i", 0.4164, 0.0352, 0.243], ["N", "2i", 0.1585, 0.0059, 0.4184], ["N", "2i", 0.1823, 0.2815, 0.4249], ["N", "2i", 0.3054, 0.0606, 0.0332], ["N", "2i", 0.4319, 0.7617, 0.8466], ["H", "2i", 0.024, 0.267, 0.051], ["H", "2i", 0.053, 0.732, 0.0743], ["H", "2i", 0.102, 0.9088, 0.3865], ["H", "2i", 0.2181, 0.9763, 0.024], ["H", "2i", 0.2256, 0.1059, 0.8567], ["H", "2i", 0.3194, 0.5917, 0.9373], ["H", "2i", 0.3368, 0.944, 0.5538], ["H", "2i", 0.3488, 0.7298, 0.7768], ["H", "2i", 0.3773, 0.4116, 0.5619], ["H", "2i", 0.4628, 0.3282, 0.8699], ["H", "2i", 0.4917, 0.2036, 0.6436], ["Cl", "2i", 0.0644, 0.3657, 0.744], ["Cl", "2i", 0.194, 0.6457, 0.5661], ["Cl", "2i", 0.2677, 0.4599, 0.2085]]}}, "values": {"formation_energy_eV_per_atom": -0.434, "energy_above_hull_meV_per_atom": 175, "cohesive_energy_eV_per_atom": 4.54, "band_gap_eV": 1.39, "gap_is_direct": false, "least_direct_gap_eV": 1.58, "density_g_per_cm3": 1.97, "volume_Å3_per_atom": 10.72, "magnetic_order": "ferromagnetic", "kind_of_order_is_decided_in_this_method": false, "net_moment_μB_per_formula_unit": 1.0, "covalent_groups_of_non_metals_per_formula_unit": {"C4H4N2O": 1, "C4H5N2O": 1, "H2O": 1}, "dimensions_of_bonding": 0, "is_polar": false, "nearest_neighbours_Å": {"O–H": 0.97, "N–H": 1.03, "C–H": 1.08, "C–O": 1.21, "C–N": 1.32, "Cu–N": 1.98, "H–Cl": 2.12}, "neighbours": {"Cu": "1 N at 1.98 Å and 4 Cl (2 at 2.28, 1 at 2.39 and 1 at 2.58 Å)", "C1 and C7": "1 O at 1.21 to 1.23 Å and 2 N at 1.38 to 1.39 Å", "C2, C3, C4 and C6": "1 H at 1.08 to 1.09 Å, 1 N at 1.32 to 1.34 Å and 1 C at 1.37 to 1.39 Å (N–C–C 120 to 123°)", "C5 and C8": "1 H at 1.08 Å and 2 C at 1.37 to 1.39 Å (C–C–C 117°)", "O1 and O3": "1 C at 1.21 to 1.23 Å", "O2": "2 H at 0.97 and 0.98 Å (106° apart)", "N1, N3 and N4": "1 H at 1.03 to 1.05 Å and 2 C at 1.33 to 1.39 Å (C–N–C 124°)", "N2": "2 C at 1.32 and 1.38 Å (121° apart) and 1 Cu at 1.98 Å", "H1 and H2": "1 O at 0.97 to 0.98 Å, facing 1 Cl at 2.24 Å (O–H···Cl 165 to 170°)", "H3": "1 N at 1.03 Å, facing 1 Cl at 2.41 Å (N–H···Cl 174°)", "H4": "1 N at 1.05 Å, facing 1 O at 1.66 Å (N–H···O 168°)", "H5, H6, H7, H9, H10 and H11": "1 C at 1.08 to 1.09 Å", "H8": "1 N at 1.03 Å, facing 1 Cl at 2.12 Å (N–H···Cl 168°)", "Cl1 and Cl3": "1 H at 2.24 Å (bonded to another atom) and 1 Cu at 2.28 Å", "Cl2": "1 H at 2.12 Å (bonded to another atom) and 2 Cu at 2.39 and 2.58 Å (Cu–Cl–Cu 93°)"}, "shortest_distances_of_other_pairs_Å": {"Cu–C": 2.83, "Cu–Cu": 3.62}, "lowest_mixture_of_other_formulas": [{"formula": "NH4Cl", "space_group": "P-43m", "share_of_atoms": 0.55, "formation_energy_eV_per_atom": -0.706, "structure_is_from": "the Materials Project"}, {"formula": "C", "share_of_atoms": 0.217}, {"formula": "CO2", "space_group": "Pa-3", "share_of_atoms": 0.15, "formation_energy_eV_per_atom": -1.384, "structure_is_from": "the Materials Project"}, {"formula": "N2", "space_group": "P4_2/mnm", "share_of_atoms": 0.042, "formation_energy_eV_per_atom": -0.047, "structure_is_from": "the Materials Project"}, {"formula": "Cu", "share_of_atoms": 0.027}, {"formula": "Cu3Cl4", "space_group": "I-42m", "share_of_atoms": 0.015, "formation_energy_eV_per_atom": -0.725, "structure_is_from": "OQMD"}], "energy_above_that_mixture_meV_per_atom": 175}, "measured": ["Measured at 100 K: a = 7.592 Å, b = 8.640 Å, c = 10.635 Å, α = 96.03°, β = 100.51° and γ = 102.03° (Kurawa et al., Acta Crystallographica E, 2008; COD 2218808). The relaxed volume is 3.0% smaller. In the measured cell, the relaxed fractional coordinates put every atom but H within 0.08 Å of its measured place, and every H within 0.23 Å. A measured place of H is often rough, above all where it was found with X-rays, which hardly see H and put it too near the atom that it is bonded to."], "notes_on_the_results": {"notes": ["DFT reaches this structure both by itself and after a learned potential has taken the relaxation's first steps. No distortion of lower symmetry was looked for, except any that an order of spins or orbitals brings, so the crystal may be unstable against one.", "The lowest orders that were compared lie within 1 meV per magnetic atom of each other, so in this method the crystal would order only below about 10 K, if at all, unless other pairs of spins couple more strongly.", "Through its 1 N and 4 Cl, Cu shares an edge with 1 Cu. That count leaves out C and O.", "The strongest bonds, judged by their lengths, form separate Cu₂C₈O₂N₄H₈Cl₆, C₄H₅ON₂ and H₂O groups, and the shortest contact between those is O–H at 1.66 Å. Between atoms other than H it is O–N at 2.70 Å.", "The magnetic order is undecided, since the lowest states are too close to rank with confidence.", "The band gap runs from the top of the valence bands at the zone-boundary point k = (0, 0.5, −0.5) in the majority spin to the bottom of the conduction bands at the zone-boundary point k = (0.5, 0, −0.5) in the other. The least direct gap within one spin lies at Γ. Here k is in the reciprocal axes of the conventional cell."]}, "run_times": {"relaxation_and_ground_state": ["The learned potential PET-MAD, first guess at the structure, which DFT may not use (60 atoms): 41 s on 4 vCPUs (AMD EPYC).", "r²SCAN+rVV10 single point, 24 runs: from 13 s (60 atoms, 12 k-points, light settings) to 45 s (60 atoms, 18 k-points, spin-polarised) on 16 vCPUs (Intel Xeon), summing to 10 min.", "r²SCAN+rVV10 relaxation, 5 runs (spin-polarised): from 73 s (60 atoms, 12 k-points, 9 steps) to 3.6 min (120 atoms, 45 k-points, 2 steps) on 16 vCPUs (Intel Xeon), summing to 11 min.", "r²SCAN+rVV10 single point with band energies, 2 runs (60 atoms, 90 k-points, spin-polarised): 2.0 min (bands at 30 k-points) and 3.8 min (bands at 83 k-points) on 16 vCPUs (Intel Xeon).", "Together these used 7.3 vCPU-hours."]}}